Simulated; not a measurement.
{"material": "amorphous Si₆₈Y₁₈P₁₄ oxide", "family": "silicate glasses and oxynitrides", "design": {"base": "Si", "second": "P", "second_percent": 14, "third": "Y", "third_percent": 18, "fourth": null, "fourth_percent": 0, "nitrogen": 0}, "nominal_atomic_percent": {"O": 66.44, "P": 4.7, "Si": 22.82, "Y": 6.04}, "method": "One cell of this glass, which learned potentials quenched from the melt and DFT then relaxed. One cell's values scatter about the glass's. Springs kept the hot anions from pairing. So fast a quench leaves more disorder than a real glass has, and the composition may really crystallise or unmix. VASP then calculated the cells in r²SCAN+rVV10 at one k-point, without spin. A cell counts as relaxed if no force is over 0.15 eV/Å. A learned potential proposes how the ions follow a strain or a field, and directions in which it slides are pinned. That can leave one cell's modulus a fifth too high. The moduli are Voigt's averages, an upper bound. Neighbours are counted within 1.32 times the cation's usual distance to its three nearest anions, and their means are over the cations. The mean bond length averages each kind of bond's median. The formation energy is from the elements' crystals and molecules, whose runs had their own cutoff and k-meshes, with no correction. The electrons' responses are plain r²SCAN's. The spectrum is of independent electrons on a finer mesh, with the empty bands raised by HSE06's shift. Tauc's line is fitted where α is 30,000 to 200,000 per cm, and no gap is given where it ends well below the cells' lowest transitions. The index is at 633 nm, from ε∞ in a finite field, with that spectrum's dispersion.", "check_against_measurements": {"summary": "Against measurements on dense films and bulk glasses of oxides and oxynitrides, this method's mean error, and its root-mean-square error in a change, were: density 1% low and 5% (45 cases); Young's modulus 18% low and 21% (29 cases); index 1% high and 3% (34 cases); dielectric constant κ 3% low and 37% (76 cases); Tauc gap 13% low and 23% (31 cases, and 1 with no value). Over amorphous materials of all sorts, they were 1% high and 2% for 50 bond lengths, and 1% high and 13% for 53 coordination numbers. No formation energy or thermal conductivity was compared.", "properties": {"density": {"bar": "met", "least_change_taken_as_resolved": "12%"}, "Young's modulus": {"bar": "missed, with an error in a change of 21% (23% among films), against a bar of 11% and 64% for predicting no change", "least_change_taken_as_resolved": "26%"}, "refractive index": {"bar": "missed, with an error in a change of 4.1% among films, against a bar of 3.5% and 19% for predicting no change", "least_change_taken_as_resolved": "7%"}, "dielectric constant κ": {"bar": "missed, with an error in a change of 37% (45% among films), against a bar of 15% and 90% for predicting no change", "least_change_taken_as_resolved": "57%"}, "Tauc gap": {"bar": "missed, with an error in a change of 23%, against a bar of 9% and 39% for predicting no change", "least_change_taken_as_resolved": "26%"}, "mean bond length": {"bar": "missed, with an error in a change of 2.7% among films, against a bar of 2% and 22% for predicting no change", "least_change_taken_as_resolved": "4%"}, "mean coordination number": {"bar": "missed, with an error in a change of 13% (15% among films), against a bar of 10% and 69% for predicting no change", "least_change_taken_as_resolved": "17%"}}}, "atoms_in_the_cell": {"O": 69, "P": 5, "Si": 23, "Y": 7}, "density_g_per_cm3": 2.981, "youngs_modulus_gpa": 76.582, "mean_coordination": 4.514, "mean_bond_length_angstrom": 1.819, "formation_energy_ev_per_atom": -3.055, "static_dielectric_constant": 6.779, "refractive_index": 1.598, "tauc_gap_ev": 6.726, "bulk_modulus_gpa": 54.246, "shear_modulus_gpa": 30.276, "electronic_dielectric_constant": 2.517, "hse06_gap_between_levels_at_gamma_ev": 6.106, "failures": [], "structure_from_the_learned_potential": {"cubic_cell_side_angstrom": 11.231, "positions_angstrom": {"O": [[9.151, 4.255, 6.456], [3.89, 0.008, 7.461], [2.399, 3.706, 2.163], [3.973, 6.123, 6.329], [6.343, 0.451, 2.282], [8.464, 10.819, 9.497], [5.065, 10.215, 4.033], [3.721, 1.214, 4.407], [2.666, 3.329, 7.738], [9.118, 10.337, 6.232], [6.618, 3.5, 6.177], [10.255, 2.153, 3.911], [7.688, 4.357, 11.036], [7.995, 3.31, 4.198], [3.658, 10.953, 2.056], [2.204, 5.656, 3.672], [2.458, 4.581, 9.971], [5.346, 7.564, 1.249], [2.588, 8.145, 5.399], [10.808, 5.952, 10.894], [5.279, 2.172, 7.962], [9.711, 3.077, 10.077], [3.156, 5.963, 1.464], [6.495, 6.438, 5.937], [10.622, 10.019, 8.314], [5.835, 10.956, 9.193], [9.688, 8.445, 2.131], [3.727, 10.767, 10.79], [3.636, 7.215, 10.488], [8.641, 7.288, 10.626], [0.556, 9.705, 6.031], [8.846, 6.407, 3.976], [2.317, 10.249, 4.075], [5.215, 5.15, 0.138], [10.552, 7.272, 8.856], [9.919, 8.007, 6.293], [9.071, 5.388, 9.061], [8.501, 1.885, 1.926], [6.884, 9.673, 0.041], [7.052, 1.118, 11.074], [2.776, 1.595, 0.758], [10.984, 4.996, 4.61], [1.718, 8.995, 9.975], [0.979, 8.23, 1.101], [10.597, 10.927, 3.625], [6.205, 3.035, 1.481], [0.994, 2.609, 9.322], [0.697, 4.896, 8.325], [1.113, 1.43, 2.845], [4.515, 4.746, 3.245], [10.533, 9.64, 10.904], [7.498, 3.282, 8.639], [2.39, 7.553, 7.984], [5.256, 7.73, 8.029], [1.503, 10.75, 0.763], [7.273, 9.152, 3.064], [9.624, 4.235, 2.463], [10.768, 0.749, 10.115], [6.564, 0.126, 6.815], [11.094, 6.265, 2.385], [8.608, 1.662, 6.237], [7.606, 11.167, 4.463], [0.723, 1.045, 5.308], [0.419, 8.382, 3.778], [1.362, 6.019, 6.095], [7.054, 5.558, 2.019], [5.568, 5.003, 8.03], [1.952, 3.494, 5.122], [0.37, 2.637, 0.655]], "P": [[3.162, 4.991, 2.652], [2.979, 0.04, 0.724], [0.065, 0.981, 3.965], [1.776, 3.886, 8.811], [9.77, 6.551, 9.976]], "Si": [[8.198, 3.17, 5.861], [1.368, 4.905, 4.883], [9.09, 2.852, 3.045], [6.515, 10.532, 3.409], [6.982, 1.615, 1.365], [10.037, 10.61, 9.698], [1.465, 9.124, 4.817], [1.626, 2.383, 1.627], [11.054, 2.291, 10.387], [10.048, 5.525, 3.358], [5.35, 0.526, 7.846], [11.173, 7.856, 2.269], [4.421, 6.547, 0.48], [3.691, 11.032, 3.716], [7.94, 0.218, 6.023], [6.509, 4.546, 0.891], [0.876, 9.43, 11.231], [5.4, 6.417, 7.129], [8.46, 3.989, 9.706], [10.401, 9.454, 6.843], [7.041, 10.897, 10.307], [2.64, 6.982, 6.523], [6.147, 3.535, 7.767]], "Y": [[9.189, 8.952, 4.176], [3.874, 9.013, 9.124], [6.615, 5.313, 4.161], [1.529, 6.637, 9.863], [2.634, 1.735, 6.184], [7.455, 7.954, 1.148], [10.373, 5.898, 6.995]]}}, "structure_relaxed_by_dft": {"cubic_cell_side_angstrom": 11.208, "positions_angstrom": {"O": [[9.114, 4.261, 6.426], [3.871, 11.193, 7.446], [2.379, 3.71, 2.168], [3.976, 6.105, 6.324], [6.322, 0.44, 2.29], [8.449, 10.803, 9.476], [5.049, 10.176, 4.043], [3.73, 1.225, 4.399], [2.684, 3.34, 7.724], [9.105, 10.32, 6.244], [6.582, 3.484, 6.161], [10.23, 2.141, 3.896], [7.665, 4.327, 11.011], [7.962, 3.294, 4.176], [3.664, 10.927, 2.051], [2.194, 5.658, 3.664], [2.46, 4.589, 9.948], [5.321, 7.544, 1.29], [2.607, 8.132, 5.378], [10.782, 5.947, 10.871], [5.257, 2.157, 7.959], [9.694, 3.056, 10.043], [3.127, 5.956, 1.449], [6.502, 6.426, 5.942], [10.621, 9.998, 8.306], [5.818, 10.907, 9.169], [9.675, 8.432, 2.115], [3.729, 10.763, 10.765], [3.634, 7.222, 10.462], [8.612, 7.265, 10.593], [0.567, 9.682, 6.022], [8.812, 6.402, 3.95], [2.307, 10.246, 4.062], [5.198, 5.149, 0.135], [10.522, 7.26, 8.835], [9.904, 7.991, 6.272], [9.053, 5.367, 9.04], [8.476, 1.866, 1.91], [6.876, 9.636, 0.049], [7.007, 1.108, 11.043], [2.781, 1.598, 0.766], [10.949, 4.991, 4.595], [1.714, 8.995, 9.946], [0.994, 8.206, 1.09], [10.584, 10.898, 3.622], [6.172, 3.021, 1.483], [1.015, 2.608, 9.305], [0.698, 4.878, 8.303], [1.115, 1.425, 2.849], [4.497, 4.748, 3.221], [10.506, 9.621, 10.897], [7.483, 3.258, 8.609], [2.384, 7.543, 7.965], [5.248, 7.73, 8.02], [1.511, 10.732, 0.775], [7.25, 9.105, 3.059], [9.6, 4.22, 2.444], [10.772, 0.741, 10.092], [6.545, 0.124, 6.797], [11.072, 6.247, 2.37], [8.588, 1.662, 6.216], [7.605, 11.106, 4.456], [0.717, 1.045, 5.306], [0.433, 8.361, 3.765], [1.36, 6.014, 6.08], [7.045, 5.539, 2.01], [5.559, 4.995, 8.032], [1.935, 3.485, 5.106], [0.367, 2.638, 0.657]], "P": [[3.142, 4.992, 2.641], [2.985, 0.048, 0.727], [0.065, 0.978, 3.962], [1.785, 3.886, 8.791], [9.744, 6.534, 9.949]], "Si": [[8.166, 3.167, 5.841], [1.355, 4.9, 4.869], [9.064, 2.838, 3.029], [6.496, 10.487, 3.405], [6.952, 1.601, 1.362], [10.022, 10.587, 9.683], [1.472, 9.107, 4.802], [1.623, 2.382, 1.632], [11.043, 2.285, 10.363], [10.014, 5.515, 3.339], [5.332, 0.511, 7.831], [11.159, 7.837, 2.258], [4.402, 6.546, 0.486], [3.69, 11.013, 3.711], [7.927, 0.213, 6.015], [6.485, 4.528, 0.887], [0.878, 9.419, 0.004], [5.402, 6.409, 7.13], [8.441, 3.966, 9.681], [10.388, 9.434, 6.837], [7.022, 10.859, 10.286], [2.642, 6.971, 6.503], [6.121, 3.522, 7.755]], "Y": [[9.179, 8.959, 4.159], [3.856, 9.024, 9.088], [6.587, 5.318, 4.152], [1.53, 6.637, 9.847], [2.629, 1.738, 6.174], [7.443, 7.91, 1.158], [10.345, 5.892, 6.967]]}}, "run_times": ["melt and quench on the learned potential PET-MAD-S 1.6 (with VASP's single points, to correct its pressure), 6 runs (98 to 104 atoms): 5,032 to 8,193 s each on 4 vCPUs (AMD EPYC).", "r²SCAN+rVV10 relaxation in VASP, 6 runs (98 to 104 atoms): 271 to 1,129 s each on 16 vCPUs (AMD EPYC, Intel Xeon).", "r²SCAN response to a field in VASP, 4 runs (98 to 104 atoms): 1,526 to 1,759 s each on 16 vCPUs (AMD EPYC).", "r²SCAN response to a field in VASP (again, by damped steps, as the Born charges had missed their sum rule) (98 atoms): 3,265 s on 16 vCPUs (AMD EPYC).", "r²SCAN+rVV10 force constants in VASP, 4 runs (98 to 104 atoms): 589 to 702 s each on 16 vCPUs (AMD EPYC).", "r²SCAN+rVV10 elastic constants in VASP, 6 runs (98 to 104 atoms): 838 to 2,369 s each on 16 vCPUs (AMD EPYC, Intel Xeon).", "HSE06 levels in VASP, 4 runs (98 to 104 atoms): 183 to 256 s each on 16 vCPUs (AMD EPYC).", "r²SCAN optical spectrum in VASP, 4 runs (98 to 104 atoms): 478 to 781 s each on 16 vCPUs (AMD EPYC, Intel Xeon)."]}